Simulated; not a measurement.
{"formula": "HfSe", "space_group": "I4_1md", "property": "band gap", "method": {"name": "HSE06, without phonons or spin–orbit coupling, but for the values that name the coupling", "program": "dft"}, "notes": ["HSE06's band edges were sought on its k-mesh, at points where the ground state's bands lie at or near their edges, and where its own levels pointed to a narrower gap. So a place that symmetry doesn't fix is usually taken from those bands, and is only rough.", "The change that spin–orbit coupling makes to the gap is from HSE06 made self-consistent with it.", "In our tests on 16 gaps under 4 eV, HSE06 with the coupling was 0.2 eV narrower than measured on average, and it can be 1 eV narrower in an ionic crystal.", "Coordinates of k are in the reciprocal axes of the conventional cell."], "caution": "Some of these results are doubtful; see the notes after them.", "values": {"band_gap_eV": 0.16, "gap_type": "indirect", "valence_top_at": "near k = (0.31, 0, 1)", "conduction_bottom_at": "near k = (0.24, 0.24, 0)", "least_direct_gap_eV": 0.25, "least_direct_gap_at": "near k = (0.32, 0, 1)", "band_gap_with_spin_orbit_eV": 0.0}, "structure": {"cell": {"a": 3.551, "c": 12.279}, "sites": [["Hf", "4a", 0, 0, 0], ["Se", "4a", 0, 0, 0.417]], "relaxed_in": "r²SCAN", "starting_structure": "a calculated one from the Alexandria database"}, "ground_state": {"method": "r²SCAN", "program": "dft", "energy_above_hull_meV_per_atom": 30, "band_gap_eV": 0.0, "band_gap_with_spin_orbit_eV": 0.0, "magnetic_order": "none"}, "notes_on_the_results": {"notes": ["With the coupling, any gap is under 0.05 eV.", "The remaining notes are on the crystal's structure and ground state.", "The crystal lies 30 meV per atom above another structure of this formula, one built by analogy with a form of ZrSe, in space group P-6m2.", "The ground state's bands, in r²SCAN, touch or overlap only slightly, and that functional can close a real gap."], "on_the_method": {"known_error": "In our tests on 27 semiconductors to which it gave under 1 eV, HSE06 missed the measured gap by 0.2 eV on average."}}, "run_times": {"this_property": ["HSE06 single point with band energies, 3 runs (4 atoms, 243 k-points): from 27 s (bands at 4 k-points) to 30 s (bands at 10 k-points) on 16 vCPUs (AMD EPYC), summing to 86 s.", "HSE06+SOC single point with band energies (4 atoms, 243 k-points, bands at 5 k-points): 5.8 min on 16 vCPUs (AMD EPYC).", "Together these used 1.9 vCPU-hours."]}}